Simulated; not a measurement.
{"material": "amorphous La₂Si₂O₇ on monolayer WSe₂", "family": "amorphous insulators on monolayer channels", "design": {"channel": "WSe2", "host": "Si", "guest": "La", "share": 0.5, "nitrogen": 0}, "what": "one periodic stack of amorphous La₂Si₂O₇ and monolayer WSe₂, with two interfaces", "formula": "La22W12H8O81Se24Si22", "method": "A stack is periodic, with one perfect trigonal prismatic sheet of 12 formula units between the two faces of a film of the insulator. The film was melted and quenched alone by the learned potential PET-MAD, with every mass set to 25 u, and four hydrogens on each face, which extra anions balance (two H₂O in an oxide). Restraints kept it within 21 Å, the anions apart, and each hydrogen on an anion near its face. That potential, with D3's dispersion, laid the sheet on the film and set the stack's height. Then r²SCAN+rVV10 relaxed its atoms for up to about eight steps at Γ, and r²SCAN at one other k-point lined up the sheet and the film's middle by the potentials at their atoms. The insulator's edges are medians over 6 cells of the glass alone, which PET-MAD quenched and r²SCAN relaxed. They are from PBE0 with 1/ε∞ of exact exchange, in one snapshot of PET-MAD's zero-point and 300 K vibrations. The sheet is cut from the 2H crystal, as r²SCAN+rVV10 relaxes that. Its edges are the free sheet's in HSE06, each moved as spin–orbit coupling moves r²SCAN's. The code is our DFT code, but for the crystal, the spin–orbit shifts and the glass's ε∞, which are VASP's.", "check_against_measurements": {"summary": "This method failed its check, against 20 barriers for holes by photoemission on MoS₂ and WS₂ of one or more layers. A change of insulator was 1.31 eV off (root mean square), where 0.5 was allowed and predicting no change gives 1.28. The values were 1.0 eV off, and the worst, one each of TiO₂ and ZnO, 2.5 eV. Three changes of channel on silica were 0.95 eV off, against 0.57. Six conduction edges by internal photoemission were from 0.4 eV too low to 1.4 eV too high. These figures are from before hydrogen was tethered to the anions in the melt. The channel's gap, which the barrier for electrons subtracts, is unchecked, as are the density, the permittivity and the bonds.", "properties": {}}, "caveats": ["The barriers rest on the dipoles of the film's faces, which the potential and the assumed amount of hydrogen set, and the standard errors leave that out. The potential feels no long-range field, and nothing keeps a film unpolarised. So a stack's barriers are for the film's middle, between faces whose own can differ by 2 eV. An insulator that is grown on a sheet may meet it quite differently, and its screening of the sheet's gap isn't included.", "A stack has a gap if r²SCAN gives it over 0.3 eV at its one k-point. The others are averaged in, and the mean is unsound if they are the majority.", "By our own rule, a cell is partly crystallised if its cations' strongest Bragg peak is over half a perfect crystal's. Glassy ones have 0.15 to 0.4 of it, and some lie between.", "The hybrid's gaps of these glasses can miss those of real films by about 2 eV either way. Silica's is 9.9 eV against a measured 8.9 (Afanas'ev and Stesmans, 2000).", "The quick quench leaves defects in some films, such as molecules of water, or silicon with under four anions."], "against_photoemission": "This very pair wasn't compared. In the check's SiO₂ on multilayer WSe₂, the insulator's conduction edge over the channel's valence edge is 0.41 eV below one group's measured value. This design may miss by another amount.", "this_stack": {"electron_barrier_ev": 2.102, "hole_barrier_ev": 2.889, "r2scan_gap_at_one_k_point_ev": 2.219}, "mean_of_all_stacks": {"electron_barrier_ev": 2.345, "hole_barrier_ev": 2.643, "percent_with_a_gap": 100.0}, "partly_crystallised": false, "strongest_bragg_peak_of_the_cations": 0.296, "closest_pair_across_without_hydrogen": {"atoms": "Se–O", "angstrom": 2.9}, "hydrogens_on_no_anion": 0, "oxygens_with_two_or_more_hydrogens": 0, "silicons_with_under_four_anions": 0, "quench_ps": 15.0, "structure_from_learned_potential": {"lattice_angstrom": [[11.424, 0.0, 0.0], [-5.712, 9.894, 0.0], [0.0, 0.0, 26.923]], "sites_fractional": [["W", 0.1762, 0.702, 0.0487], ["Se", 0.844, 0.3696, 0.9853], ["Se", 0.8434, 0.3702, 0.1094], ["W", 0.3448, 0.039, 0.049], ["Se", 0.0128, 0.7039, 0.986], ["Se", 0.0096, 0.7022, 0.1098], ["W", 0.1773, 0.2028, 0.0476], ["Se", 0.845, 0.8701, 0.9858], ["Se", 0.8443, 0.8703, 0.1098], ["W", 0.3434, 0.5356, 0.0479], ["Se", 0.0111, 0.2027, 0.9858], ["Se", 0.0104, 0.2026, 0.1095], ["W", 0.5123, 0.8707, 0.0487], ["Se", 0.1762, 0.5354, 0.987], ["Se", 0.1763, 0.5347, 0.1098], ["W", 0.5119, 0.3705, 0.0473], ["Se", 0.1782, 0.0363, 0.9864], ["Se", 0.1766, 0.037, 0.1101], ["W", 0.6787, 0.7046, 0.0477], ["Se", 0.3445, 0.3699, 0.9857], ["Se", 0.3447, 0.3694, 0.1091], ["W", 0.8444, 0.0363, 0.0477], ["Se", 0.5102, 0.7033, 0.9865], ["Se", 0.5108, 0.7022, 0.1097], ["W", 0.6778, 0.2031, 0.0476], ["Se", 0.3442, 0.873, 0.9892], ["Se", 0.3444, 0.8702, 0.1104], ["W", 0.8448, 0.5373, 0.0471], ["Se", 0.5106, 0.2029, 0.986], ["Se", 0.513, 0.2052, 0.1095], ["W", 0.0106, 0.8696, 0.048], ["Se", 0.6782, 0.5384, 0.9856], ["Se", 0.6789, 0.5377, 0.1085], ["W", 0.0096, 0.3684, 0.0478], ["Se", 0.677, 0.0358, 0.9859], ["Se", 0.6788, 0.0377, 0.1098], ["Si", 0.2148, 0.4658, 0.4452], ["Si", 0.6993, 0.2523, 0.5281], ["O", 0.4281, 0.3878, 0.7749], ["La", 0.6975, 0.5943, 0.5994], ["O", 0.735, 0.5284, 0.7933], ["O", 0.7026, 0.4685, 0.4346], ["O", 0.3142, 0.47, 0.4025], ["Si", 0.2737, 0.2824, 0.7601], ["O", 0.4079, 0.782, 0.6617], ["La", 0.406, 0.2837, 0.5587], ["O", 0.2421, 0.284, 0.6118], ["La", 0.0249, 0.7607, 0.7041], ["Si", 0.3291, 0.3963, 0.653], ["La", 0.5228, 0.5129, 0.429], ["O", 0.4512, 0.6695, 0.8377], ["La", 0.5276, 0.0198, 0.6417], ["O", 0.5496, 0.3806, 0.2008], ["O", 0.5882, 0.3874, 0.8798], ["O", 0.9123, 0.4822, 0.8362], ["O", 0.9307, 0.5373, 0.7409], ["O", 0.4655, 0.2475, 0.2838], ["O", 0.1003, 0.4892, 0.4191], ["O", 0.1814, 0.143, 0.5254], ["La", 0.0933, 0.9591, 0.5802], ["La", 0.1469, 0.7085, 0.4689], ["O", 0.1825, 0.5149, 0.8419], ["O", 0.1093, 0.6921, 0.3764], ["O", 0.0832, 0.0024, 0.8589], ["O", 0.4665, 0.0723, 0.8467], ["O", 0.0452, 0.835, 0.5077], ["O", 0.1225, 0.1191, 0.3058], ["La", 0.9291, 0.0467, 0.8126], ["O", 0.1608, 0.0137, 0.6671], ["O", 0.3146, 0.7806, 0.8109], ["O", 0.1356, 0.1118, 0.4265], ["Si", 0.0769, 0.6348, 0.6], ["O", 0.6392, 0.6287, 0.3551], ["O", 0.9722, 0.7845, 0.3081], ["Si", 0.9093, 0.8037, 0.4771], ["La", 0.261, 0.3751, 0.3212], ["O", 0.8924, 0.9222, 0.6259], ["O", 0.3285, 0.0132, 0.5753], ["O", 0.6228, 0.2666, 0.3589], ["O", 0.7023, 0.401, 0.5287], ["La", 0.5618, 0.5382, 0.8392], ["Si", 0.2796, 0.6354, 0.6752], ["O", 0.3589, 0.9311, 0.4785], ["La", 0.1223, 0.9507, 0.3653], ["O", 0.3755, 0.3058, 0.4723], ["Si", 0.0896, 0.5437, 0.3616], ["O", 0.6651, 0.728, 0.7755], ["O", 0.1392, 0.2532, 0.7893], ["O", 0.9367, 0.5413, 0.482], ["O", 0.1412, 0.6315, 0.6554], ["O", 0.9208, 0.2345, 0.8504], ["O", 0.2648, 0.1331, 0.7549], ["Si", 0.4141, 0.9861, 0.5333], ["O", 0.3723, 0.0838, 0.3666], ["O", 0.005, 0.724, 0.6122], ["O", 0.1858, 0.5272, 0.3236], ["O", 0.2596, 0.9179, 0.7307], ["O", 0.1948, 0.688, 0.5595], ["O", 0.6005, 0.0246, 0.7206], ["O", 0.9369, 0.7673, 0.4218], ["O", 0.8569, 0.0509, 0.2789], ["O", 0.9575, 0.4822, 0.5875], ["Si", 0.6039, 0.5984, 0.2965], ["Si", 0.7358, 0.8857, 0.6324], ["O", 0.4371, 0.1539, 0.6824], ["O", 0.4522, 0.5213, 0.2772], ["O", 0.5053, 0.5161, 0.5511], ["La", 0.4988, 0.7994, 0.7598], ["O", 0.7438, 0.0294, 0.6325], ["Si", 0.845, 0.3626, 0.6223], ["Si", 0.4696, 0.2345, 0.3442], ["La", 0.6951, 0.2857, 0.8618], ["O", 0.7429, 0.2374, 0.584], ["Si", 0.9748, 0.0899, 0.3227], ["O", 0.4887, 0.9127, 0.5587], ["La", 0.2341, 0.9306, 0.8194], ["O", 0.712, 0.0809, 0.3878], ["O", 0.2441, 0.325, 0.7041], ["O", 0.7866, 0.6548, 0.5045], ["O", 0.9116, 0.9004, 0.738], ["Si", 0.3078, 0.6627, 0.8482], ["Si", 0.7177, 0.1157, 0.7603], ["O", 0.9206, 0.3105, 0.6582], ["O", 0.7435, 0.4107, 0.6451], ["O", 0.8755, 0.1575, 0.7439], ["O", 0.6891, 0.0097, 0.8058], ["La", 0.6364, 0.3934, 0.7209], ["Si", 0.211, 0.2132, 0.471], ["Si", 0.7607, 0.7724, 0.7271], ["O", 0.2977, 0.5879, 0.4843], ["Si", 0.7891, 0.5166, 0.485], ["O", 0.7597, 0.2139, 0.4823], ["La", 0.5585, 0.1078, 0.4242], ["O", 0.9923, 0.2291, 0.3464], ["O", 0.6754, 0.5038, 0.2833], ["Si", 0.2869, 0.0596, 0.7048], ["Si", 0.6038, 0.3549, 0.2535], ["Si", 0.8969, 0.5782, 0.796], ["O", 0.6969, 0.7456, 0.2668], ["O", 0.1418, 0.3141, 0.4708], ["O", 0.2691, 0.5958, 0.732], ["O", 0.6394, 0.7665, 0.5949], ["O", 0.4876, 0.4391, 0.6535], ["O", 0.3073, 0.5286, 0.6406], ["O", 0.5328, 0.1517, 0.5232], ["O", 0.7709, 0.6543, 0.6957], ["La", 0.4119, 0.6716, 0.5619], ["La", 0.8423, 0.5944, 0.3589], ["La", 0.039, 0.4127, 0.7803], ["O", 0.0041, 0.7406, 0.7981], ["O", 0.3038, 0.7201, 0.9038], ["O", 0.7092, 0.3036, 0.2504], ["La", 0.8979, 0.0992, 0.4326], ["O", 0.7126, 0.2528, 0.7721], ["La", 0.9781, 0.1496, 0.6687], ["O", 0.9301, 0.4506, 0.346], ["O", 0.4351, 0.3444, 0.3668], ["O", 0.8619, 0.913, 0.4818], ["O", 0.6817, 0.8239, 0.6891], ["La", 0.7907, 0.2331, 0.316], ["O", 0.9186, 0.976, 0.3653], ["H", 0.9169, 0.8033, 0.2861], ["H", 0.6742, 0.7378, 0.232], ["H", 0.4877, 0.4136, 0.2062], ["H", 0.7983, 0.9539, 0.2746], ["H", 0.3871, 0.801, 0.9117], ["H", 0.5029, 0.0134, 0.8395], ["H", 0.9899, 0.2903, 0.8743], ["H", 0.0985, 0.0215, 0.8941]]}, "structure_after_r2scan": {"lattice_angstrom": [[11.424, 0.0, 0.0], [-5.712, 9.894, 0.0], [0.0, 0.0, 26.923]], "sites_fractional": [["W", 0.1506, 0.7444, 0.0447], ["Se", 0.8182, 0.412, 0.9823], ["Se", 0.8162, 0.4126, 0.1065], ["W", 0.3176, 0.0793, 0.0454], ["Se", 0.9854, 0.7459, 0.9821], ["Se", 0.9835, 0.7447, 0.1064], ["W", 0.1518, 0.2464, 0.0451], ["Se", 0.8189, 0.913, 0.982], ["Se", 0.8183, 0.9126, 0.1066], ["W", 0.3174, 0.5788, 0.0446], ["Se", 0.9857, 0.2467, 0.983], ["Se", 0.9844, 0.2456, 0.107], ["W", 0.4844, 0.9128, 0.0446], ["Se", 0.1498, 0.5775, 0.9827], ["Se", 0.151, 0.5785, 0.1071], ["W", 0.4855, 0.412, 0.0442], ["Se", 0.1518, 0.0802, 0.9833], ["Se", 0.1502, 0.0787, 0.1071], ["W", 0.6523, 0.7465, 0.0444], ["Se", 0.3184, 0.4126, 0.9824], ["Se", 0.3197, 0.4129, 0.1068], ["W", 0.8185, 0.0793, 0.0445], ["Se", 0.4852, 0.7455, 0.9832], ["Se", 0.4851, 0.7461, 0.1064], ["W", 0.6503, 0.2453, 0.0444], ["Se", 0.3162, 0.9141, 0.9836], ["Se", 0.3176, 0.9116, 0.107], ["W", 0.8174, 0.5792, 0.0439], ["Se", 0.4824, 0.2434, 0.9825], ["Se", 0.4845, 0.2449, 0.1065], ["W", 0.9845, 0.912, 0.0445], ["Se", 0.6507, 0.5796, 0.9818], ["Se", 0.652, 0.58, 0.106], ["W", 0.9842, 0.4122, 0.045], ["Se", 0.6517, 0.079, 0.9823], ["Se", 0.6514, 0.0794, 0.1064], ["Si", 0.22, 0.4497, 0.4458], ["Si", 0.7045, 0.2392, 0.5287], ["O", 0.434, 0.3752, 0.7765], ["La", 0.703, 0.5774, 0.6012], ["O", 0.7401, 0.5108, 0.7958], ["O", 0.7016, 0.449, 0.4355], ["O", 0.3168, 0.4515, 0.4023], ["Si", 0.2795, 0.2684, 0.7617], ["O", 0.4121, 0.7625, 0.6639], ["La", 0.4113, 0.2686, 0.5581], ["O", 0.2442, 0.2609, 0.6135], ["La", 0.0325, 0.7469, 0.7066], ["Si", 0.3324, 0.3766, 0.6537], ["La", 0.5259, 0.4992, 0.4295], ["O", 0.4655, 0.6735, 0.8461], ["La", 0.5294, 0.0007, 0.6423], ["O", 0.5786, 0.395, 0.2002], ["O", 0.5985, 0.3821, 0.883], ["O", 0.9207, 0.4706, 0.8395], ["O", 0.9422, 0.5251, 0.7443], ["O", 0.4791, 0.2435, 0.2804], ["O", 0.109, 0.4795, 0.4203], ["O", 0.187, 0.1281, 0.5256], ["La", 0.1025, 0.9477, 0.5832], ["La", 0.1485, 0.6952, 0.4704], ["O", 0.197, 0.5118, 0.851], ["O", 0.1179, 0.6817, 0.3776], ["O", 0.0955, 0.9938, 0.8592], ["O", 0.4773, 0.0505, 0.851], ["O", 0.0453, 0.8192, 0.5114], ["O", 0.1316, 0.1086, 0.3058], ["La", 0.937, 0.0347, 0.8138], ["O", 0.1689, 0.9946, 0.6699], ["O", 0.3165, 0.758, 0.8063], ["O", 0.1407, 0.0933, 0.4268], ["Si", 0.082, 0.6206, 0.6015], ["O", 0.6471, 0.6204, 0.3573], ["O", 0.975, 0.769, 0.3093], ["Si", 0.9141, 0.7906, 0.4783], ["La", 0.2696, 0.3658, 0.3198], ["O", 0.9017, 0.9146, 0.6277], ["O", 0.3372, 0.001, 0.576], ["O", 0.6315, 0.2589, 0.3566], ["O", 0.7056, 0.3876, 0.53], ["La", 0.5645, 0.5277, 0.8402], ["Si", 0.283, 0.6144, 0.6763], ["O", 0.3614, 0.9197, 0.4781], ["La", 0.1295, 0.9374, 0.3647], ["O", 0.3796, 0.29, 0.4717], ["Si", 0.0992, 0.5339, 0.3626], ["O", 0.6626, 0.7063, 0.7751], ["O", 0.1488, 0.2448, 0.7923], ["O", 0.9377, 0.5259, 0.4811], ["O", 0.1458, 0.613, 0.6565], ["O", 0.9258, 0.2214, 0.8527], ["O", 0.2704, 0.1196, 0.7572], ["Si", 0.4198, 0.9724, 0.533], ["O", 0.3812, 0.075, 0.3631], ["O", 0.0123, 0.7116, 0.6149], ["O", 0.1969, 0.5196, 0.3246], ["O", 0.2667, 0.9032, 0.7349], ["O", 0.1989, 0.6739, 0.5604], ["O", 0.6098, 0.0117, 0.7208], ["O", 0.9495, 0.7573, 0.4235], ["O", 0.8675, 0.0434, 0.2783], ["O", 0.9596, 0.4697, 0.5878], ["Si", 0.615, 0.5916, 0.2985], ["Si", 0.7433, 0.8734, 0.6332], ["O", 0.4446, 0.1374, 0.6859], ["O", 0.4651, 0.5157, 0.2775], ["O", 0.5102, 0.501, 0.5522], ["La", 0.5056, 0.7872, 0.7595], ["O", 0.7453, 0.0142, 0.632], ["Si", 0.8479, 0.3496, 0.6228], ["Si", 0.4785, 0.2262, 0.3409], ["La", 0.7009, 0.2767, 0.8623], ["O", 0.7454, 0.2236, 0.5849], ["Si", 0.9841, 0.0804, 0.3226], ["O", 0.4927, 0.8963, 0.5578], ["La", 0.2412, 0.9106, 0.824], ["O", 0.7196, 0.0743, 0.3871], ["O", 0.2488, 0.3081, 0.7055], ["O", 0.7879, 0.6403, 0.5035], ["O", 0.9142, 0.8823, 0.7418], ["Si", 0.3193, 0.6631, 0.8516], ["Si", 0.7257, 0.1033, 0.7611], ["O", 0.9233, 0.2969, 0.6585], ["O", 0.7474, 0.3978, 0.6463], ["O", 0.8842, 0.1484, 0.7455], ["O", 0.6954, 0.9957, 0.8063], ["La", 0.6398, 0.3773, 0.7226], ["Si", 0.215, 0.1964, 0.4711], ["Si", 0.7648, 0.7566, 0.7281], ["O", 0.3082, 0.5693, 0.4851], ["Si", 0.7903, 0.5013, 0.4855], ["O", 0.7666, 0.2036, 0.4826], ["La", 0.5652, 0.103, 0.4236], ["O", 0.0026, 0.2202, 0.3462], ["O", 0.6882, 0.4981, 0.2862], ["Si", 0.294, 0.0439, 0.7084], ["Si", 0.6214, 0.355, 0.2529], ["Si", 0.9032, 0.5645, 0.7987], ["O", 0.7088, 0.7395, 0.2691], ["O", 0.144, 0.2963, 0.4702], ["O", 0.2726, 0.5716, 0.7329], ["O", 0.6479, 0.7513, 0.5963], ["O", 0.4914, 0.4204, 0.6541], ["O", 0.31, 0.5084, 0.6408], ["O", 0.5385, 0.1379, 0.5228], ["O", 0.7766, 0.6396, 0.6968], ["La", 0.419, 0.655, 0.5625], ["La", 0.8493, 0.5798, 0.3615], ["La", 0.0572, 0.4086, 0.7862], ["O", 0.008, 0.727, 0.8017], ["O", 0.3077, 0.7512, 0.8996], ["O", 0.7251, 0.3015, 0.2495], ["La", 0.9024, 0.0854, 0.4324], ["O", 0.7148, 0.2374, 0.7733], ["La", 0.9829, 0.1403, 0.669], ["O", 0.9399, 0.44, 0.3465], ["O", 0.4428, 0.3344, 0.3645], ["O", 0.8656, 0.8997, 0.4812], ["O", 0.6901, 0.8128, 0.6902], ["La", 0.8001, 0.2227, 0.315], ["O", 0.9242, 0.9649, 0.3646], ["H", 0.9165, 0.7845, 0.2877], ["H", 0.6839, 0.7319, 0.2346], ["H", 0.519, 0.4307, 0.2066], ["H", 0.8075, 0.9464, 0.2744], ["H", 0.3944, 0.8326, 0.9051], ["H", 0.5241, 0.003, 0.8407], ["H", 0.9918, 0.2739, 0.8779], ["H", 0.1307, 0.0422, 0.8902]]}, "definitions": "The barrier for holes is the channel's valence edge less the insulator's, and that for electrons is the insulator's conduction edge less the channel's. By our own rule, the glass's valence edge passes over one filled level for every 20 anions, which in oxides usually puts it 0.2 to 0.7 eV under the highest, and with nitrogen can put it further. Its conduction edge passes over up to as many empty levels that are spread over fewer than ten atoms.", "run_times": ["r²SCAN and HSE06 on the channel in our DFT code, 2 runs (3 to 12 atoms): 24 to 45 s each on 16 vCPUs (AMD EPYC, Intel Xeon).", "melt, quench and vibrations of the glass with PET-MAD, 6 runs (99 atoms): 2,179 to 2,580 s each on 4 vCPUs (AMD EPYC).", "r²SCAN relaxation of the glass in our DFT code, 6 runs (99 atoms): 121 to 336 s each on 16 vCPUs (AMD EPYC, Intel Xeon).", "levels of the glass in our DFT code, once with HSE06 and twice with dielectric-dependent PBE0, 6 runs (99 atoms): 197 to 767 s each on 16 vCPUs (AMD EPYC, Intel Xeon).", "melt and quench of the film with PET-MAD, 16 runs (133 atoms): 1,903 to 3,085 s each on 4 vCPUs (AMD EPYC).", "relaxation of the sheet on the film with PET-MAD and D3, 16 runs (169 atoms): 377 to 664 s each on 4 vCPUs (AMD EPYC).", "r²SCAN+rVV10 relaxation of the stack in our DFT code, 16 runs (169 atoms): 89 to 166 s each on 16 vCPUs (AMD EPYC, Intel Xeon)."]}